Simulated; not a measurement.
{"formula": "K3Sn2Br7", "space_group": "I4/mmm", "property": "band gap", "method": {"name": "HSE06, without phonons or spin–orbit coupling, but for the values that name the coupling", "program": "dft", "known_error": "In our tests on 31 oxides and halides of Zn, Cd, Ga, In, Ge, Sn or Sb, HSE06's gap was nearly always narrower than the measured one, by 0.55 eV on average."}, "notes": ["The change that spin–orbit coupling makes to the gap is from HSE06 made self-consistent with it.", "If this is a halide perovskite, its gap with the coupling is far too narrow: in our tests by 0.5 eV with germanium, and in static cubic cells by 1.1 to 2.1 with tin and 1.5 with lead.", "Coordinates of k are in the reciprocal axes of the conventional cell."], "structure": {"cell": {"a": 5.747, "c": 27.73}, "sites": [["K", "2a", 0, 0, 0], ["K", "4e", 0, 0, 0.1771], ["Sn", "4e", 0, 0, 0.3933], ["Br", "2b", 0, 0, 0.5], ["Br", "4e", 0, 0, 0.2915], ["Br", "8g", 0, 0.5, 0.1021]], "relaxed_in": "r²SCAN+rVV10", "starting_structure": "a calculated one from the Alexandria database"}, "values": {"band_gap_eV": 1.24, "gap_type": "direct", "valence_top_at": "zone-boundary point k = (0.5, 0.5, 0)", "conduction_bottom_at": "zone-boundary point k = (0.5, 0.5, 0)", "least_direct_gap_eV": 1.24, "band_gap_with_spin_orbit_eV": 1.02, "least_direct_gap_with_spin_orbit_eV": 1.02}, "ground_state": {"method": "r²SCAN+rVV10", "program": "dft", "energy_above_hull_meV_per_atom": 92, "band_gap_eV": 0.96, "band_gap_with_spin_orbit_eV": 0.76, "magnetic_order": "none"}, "run_times": {"this_property": ["HSE06 single point with band energies, 2 runs (12 atoms): 12 s (9 k-points, bands at 1 k-point) and 39 s (49 k-points, bands at 2 k-points) on 16 vCPUs (Intel Xeon).", "HSE06+SOC single point with band energies (12 atoms, 9 k-points, bands at 1 k-point): 49 s on 16 vCPUs (Intel Xeon).", "Together these used 27 vCPU-minutes."]}}